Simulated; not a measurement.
{"formula": "Ti2NbAlB8", "space_group": "P6/mmm", "property": "optical response and colour of a metal", "method": {"name": "r²SCAN", "program": "dft", "known_error": "In our tests on 21 metals, its reflectance near 633 nm missed the measured one by 4 percentage points in the median, but by 19 to 28 in copper, TiN and AuAl₂, and in an earlier test by 38 in VN."}, "notes": ["The spectrum is that of independent particles, without local fields or spin–orbit coupling. The free electrons' damping isn't calculated, but taken as 0.1 eV. The transitions between bands are smeared by 0.1 eV, and their lifetimes, which would smooth peaks and dips, are left out.", "A reflectance is a flat surface's at normal incidence, and the colour is that of its mirror reflection in daylight. They and ε are means over polarisations. The film is free-standing and has that mean ε, and the sunlight is AM1.5G. The sphere is far smaller than the wavelength, and a value for a range is a mean over photon energy.", "The lowest plasmon is taken as the first energy at which ε₁ rises through zero with an ε₂ under 2, or under 5 if that zero is sharp."], "structure": {"cell": {"a": 3.03, "c": 13.137}, "sites": [["Ti", "2e", 0, 0, 0.2478], ["Nb", "1a", 0, 0, 0], ["Al", "1b", 0, 0, 0.5], ["B", "4h", "1/3", "2/3", 0.1296], ["B", "4h", "1/3", "2/3", 0.377]], "relaxed_in": "r²SCAN", "starting_structure": "a calculated one, made by putting other elements into a structure from the Materials Project or the Crystallography Open Database and relaxing it with the learned potential PET-OMat"}, "values": {"unscreened_plasma_energy_of_free_electrons_eV": 4.14, "least_unscreened_plasma_energy_over_polarisations_eV": 3.56, "polarisation_of_plasmon_and_onset": "across c", "lowest_plasmon_eV": null, "interband_onset_eV": null, "reflectance_percent": {"450 nm": 57, "550 nm": 57, "633 nm": 58, "650 nm": 58}, "permittivity_at_633_nm": {"ε1": 0.19, "ε2": 26}, "interband_ε2": {"0.5 eV": 51, "0.75 eV": 44, "1 eV": 38, "1.25 eV": 31, "1.5 eV": 28, "2 eV": 25, "3 eV": 13, "5 eV": 9.5}, "colour_CIELAB": {"L*": 80, "a*": 1, "b*": 1, "C*": 1}, "sunlight_absorbed_by_an_opaque_piece_percent": 41, "daylight_through_a_10_nm_film_percent": 19, "width_of_hyperbolic_range_eV": 0.0, "absorption_of_a_small_sphere_in_water_um2_per_um3": {"400 to 700 nm": 14, "700 to 1350 nm": 4.8}, "mean_interband_ε2_from_800_to_2500_nm": 38}, "ground_state": {"method": "r²SCAN", "program": "dft", "energy_above_hull_meV_per_atom": 34, "magnetic_order": "none"}, "notes_on_the_results": {"notes": ["The free electrons' plasma energy is 4.14 eV (4.4 across c and 3.6 along c). The plasmon is given for light polarised across c, where the crystal conducts best. That polarisation's ε₁ first rises through zero at 1.35 eV, but with an ε₂ of 25 that is too damped to count as a plasmon. That polarisation has no plasmon up to 23 eV.", "Up to 8 eV, the mean ε₂ of the transitions between bands has a local peak of 11 at 6.9 eV. For light polarised across c, the ε₂ of the transitions between bands is already over 1 at 0.3 eV, the lowest energy that is looked at, so no onset is given.", "At 633 nm, by axis, ε is 2.5 + 25i across c and −4.4 + 28i along c. Depending on the polarisation, it reflects 56% across c and 62% along c, a contrast of 6 points.", "The absorption of a small sphere of it in water has no strong, clear peak between 0.5 and 5 eV, but rises to 41 μm² per μm³ by 5 eV. The sphere's plasmon needs ε₁ near −3.5 and a small ε₂.", "From 0.56 eV to 1.35 eV, ε₁ is negative for one polarisation and positive for another, and that is the widest of several such stretches. But to count as hyperbolic it has to be larger in size than ε₂ in both, and no such range is 0.05 eV wide. Within that stretch it comes nearest at 0.74 eV, where ε is −15 + 42i across c and 8.6 + 61i along c."]}, "run_times": {"this_property": ["r²SCAN single point with independent-particle optics (12 atoms, 784 k-points, 86 bands, k·p interpolation between the k-points): 38 s on 4 vCPUs (AMD EPYC)."]}}